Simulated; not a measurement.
{"formula": "La3Cu2Al4", "space_group": "C2/m", "property": "electric field gradients and quadrupole couplings", "method": {"name": "r²SCAN", "program": "dft", "known_error": "In our tests on 74 crystals, 83 quadrupole couplings of various elements lay typically 10% from the measured ones, and within 25% four times in five, though small ones can be far off."}, "notes": ["The gradients are for atoms at rest. Vzz is the tensor's principal value of largest size. A coupling is the size of eQVzz/h, for the isotope's tabulated quadrupole moment Q (Stone, IAEA, INDC(NDS)-0833, 2021). A site's number counts its element's sites in the structure's order."], "caution": "Some of these results are doubtful; see the notes after them.", "structure": {"cell": {"a": 10.745, "b": 4.572, "c": 8.613, "beta": 100.34}, "sites": [["La", "2a", 0, 0, 0], ["La", "4i", 0.3855, 0, 0.3013], ["Cu", "4i", 0.3188, 0, 0.6481], ["Al", "4i", 0.1104, 0, 0.4274], ["Al", "4i", 0.2802, 0, 0.9204]], "relaxed_in": "r²SCAN", "starting_structure": "a calculated one from the Alexandria database"}, "values": {"sites": {"La1": {"Vzz_1e21_V_per_m2": 10.8, "asymmetry": 0.43, "isotope": "139La", "quadrupole_coupling_size_MHz": 53.9, "highest_NQR_line_MHz": 11.3}, "La2": {"Vzz_1e21_V_per_m2": 9.9, "asymmetry": 0.15, "isotope": "139La", "quadrupole_coupling_size_MHz": 49.3, "highest_NQR_line_MHz": 10.5}, "Cu": {"Vzz_1e21_V_per_m2": 1.62, "asymmetry": 0.15, "Vzz_axis": "towards a neighbouring Al", "isotope": "63Cu", "quadrupole_coupling_size_MHz": 8.61, "highest_NQR_line_MHz": 4.32}, "Al1": {"Vzz_1e21_V_per_m2": -1.84, "asymmetry": 0.36, "isotope": "27Al", "quadrupole_coupling_size_MHz": 6.51, "highest_NQR_line_MHz": 1.91}, "Al2": {"Vzz_1e21_V_per_m2": -0.99, "asymmetry": 0.88, "isotope": "27Al", "quadrupole_coupling_size_MHz": 3.49, "highest_NQR_line_MHz": 0.942}}}, "ground_state": {"method": "r²SCAN", "program": "dft", "energy_above_hull_meV_per_atom": 78, "magnetic_order": "none"}, "notes_on_the_results": {"notes": ["By Löwdin's projections, Cu's d orbitals hold 9.69 electrons, and dxy + dx²−y² − (dxz + dyz)/2 − dz² is −0.01, with z along the axis of Vzz. These counts move charge from anions to cations, so they compare only between sites with like neighbours, and to about 0.03 electron. A positive imbalance makes Vzz more positive, but uneven p orbitals, which aren't counted, often outweigh it.", "At La1, La2, Al1 and Al2, a coarser mesh of k-points may change the gradient by up to a quarter, or by 0.04 × 10²¹ V/m² where it is small.", "Where the asymmetry is near 1, Vzz's sign and axis say little."]}, "run_times": {"this_property": ["r²SCAN single point with electric field gradients, 2 runs (9 atoms): 17 s (960 k-points) and 30 s (1,920 k-points) on 16 vCPUs (AMD EPYC).", "r²SCAN single point (9 atoms, 450 k-points): 12 s on 16 vCPUs (AMD EPYC).", "Together these used 16 vCPU-minutes."]}}